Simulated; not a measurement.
{"formula": "CaAg2Sn3", "space_group": "Immm", "property": "orbital make-up of the electronic states", "method": {"name": "r²SCAN, with Löwdin's projections of the states", "program": "our DFT code", "known_error": "In our tests on 61 crystals, our DFT code and VASP agreed within 0.05 eV on a centre and 1 point on a share nine times in ten, but another choice of orbitals often changes a share by 10 to 60% of itself, and typically moves a centre by 0.1 eV, or by 0.3 for an early metal's d and 0.7 for a metal's p."}, "notes": ["Our DFT code projects the states on free atoms' orbitals, made orthogonal by Löwdin's method, and our own script averages over energy, so counts and shares are approximate.", "A shell's centre is the mean energy of the middle 80% of its filled states, over all its element's atoms, and its marks are the means around their 10% and 90% points. Its count includes its share of the bonds, so a formally empty shell has one too.", "Energies are from the Fermi level, and states are counted down to −12 eV, or −17 for Sn 5s and Sn 5p. A shell may have gaps between its marks, so its centre is a mean and needn't be a level. Weight in a distant band can pull a mark far out, and the centre too.", "Densities of states are of both spins, and are converged to about 5%, except beside narrow peaks and in dips. Those at the Fermi level are averaged over about 0.1 eV, so beside a steep edge they take in its tail.", "The rest of the states lies in shells that aren't named, such as most elements' outer s, or in no orbital, as between the atoms. Most metals' empty p shells aren't projected on, so their neighbours' counts and shares take in part of that weight.", "The empty d shell of Ca is projected on for the shares, and not for the counts.", "The d shell of Ca is wide enough to take in part of the neighbours' states, so its weight at the Fermi level can be too high.", "These states are calculated without spin–orbit coupling, which would split Sn 5p.", "The remaining notes are on the crystal's structure and ground state.", "r²SCAN puts grey tin, the reference for Sn, about 0.1 eV per atom too far below white tin, the metal (against the real difference in Mehl et al., arXiv:2010.07168). So a metal's formation energy can be about 0.1 eV too high for each Sn atom, as our fit to measured intermetallics also finds, with a wide scatter. That changes its energy above the hull only where elemental Sn is a competing phase."], "structure": {"cell": {"a": 4.568, "b": 8.916, "c": 14.403}, "sites": [["Ca", "4i", 0, 0, 0.3696], ["Ag", "4g", 0, 0.3464, 0], ["Ag", "4j", 0.5, 0, 0.1921], ["Sn", "4h", 0, 0.3387, 0.5], ["Sn", "8l", 0, 0.215, 0.1789]], "relaxed_in": "r²SCAN", "starting_structure": "a calculated one from the Alexandria database"}, "values": {"filled_shells": {"Ag 4d": {"electrons_per_atom": 9.8, "centre_eV": -5.22, "lower_mark_eV": -5.9, "upper_mark_eV": -4.3}, "Sn 5s": {"electrons_per_atom": 1.7, "centre_eV": -7.13, "lower_mark_eV": -9.6, "upper_mark_eV": -2.0}, "Sn 5p": {"electrons_per_atom": 2.9, "centre_eV": -2.96, "lower_mark_eV": -6.9, "upper_mark_eV": -0.5}}, "states_at_the_fermi_level_per_eV_per_atom": 0.39, "mean_states_per_eV_per_atom_in_ranges_from_the_fermi_level": {"−1.5 to 0 eV": 0.41, "−0.3 to 0 eV": 0.43, "0 to 0.3 eV": 0.35, "0 to 1.5 eV": 0.4}, "shares_at_the_fermi_level_percent": {"Sn 5p": 55, "Ca 3d": 16, "Sn 5s": 11, "Ag 4d": 5, "the rest": 13}, "states_at_the_fermi_level_per_eV_per_atom_of_its_element": {"Ca 3d": 0.36, "Ag 4d": 0.062, "Sn 5s": 0.082, "Sn 5p": 0.43}}, "ground_state": {"method": "r²SCAN", "program": "our DFT code", "energy_above_hull_meV_per_atom": 111, "magnetic_order": "none"}, "notes_on_the_results": {"notes": ["Within 1.5 eV of the Fermi level the density of states, per eV and atom and averaged over about 0.1 eV, is highest (0.49) at +1.35 eV. Within 1.5 eV of the Fermi level it is lowest (0.32) at +0.65 eV."]}, "run_times": {"this_property": ["Our DFT code, r²SCAN single point with density of states, 2 runs (12 atoms, 9×9×9 k-mesh, 16×16×16 k-mesh for the density of states): 77 s to 2.3 min each on 16 vCPUs.", "Of these, the runs added for the analysis of the shells (methods run: r²SCAN) used 21 vCPU-minutes.", "Of these, the runs added for the analysis of the Fermi level (methods run: r²SCAN) used 37 vCPU-minutes.", "A calculation may also rest on runs that weren't added for it."]}}